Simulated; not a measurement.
{"formula": "Y3Mg4Au4", "space_group": "Immm", "property": "Mössbauer parameters", "of": {"nucleus": "197Au"}, "method": {"name": "r²SCAN", "program": "dft", "known_error": "Those of linear gold(I) were 11 to 38% too small, and those of square-planar gold(III) up to 1.9 mm/s off, most of all where the measured one is near zero."}, "notes": ["Spin–orbit coupling is left out, which can move the gradients at and beside Au. In our tests it moved some heavy elements' by next to nothing, and Bi's in Bi₂Se₃ by over half.", "The line was fitted to shifts from −1.47 to +2.45 mm/s, so one outside that range may be further off."], "caution": "Some of these results are doubtful; see the notes after them.", "structure": {"cell": {"a": 3.899, "b": 8.111, "c": 15.497}, "sites": [["Y", "2a", 0, 0, 0], ["Y", "4j", 0.5, 0, 0.389], ["Mg", "8l", 0, 0.3105, 0.3283], ["Au", "4h", 0, 0.204, 0.5], ["Au", "4i", 0, 0, 0.2414]], "relaxed_in": "r²SCAN", "starting_structure": "a calculated one from the Alexandria database"}, "values": {"sites": {"Au1": {"isomer_shift_mm_per_s": null, "quadrupole_splitting_mm_per_s": 1.61, "Vzz_1e21_V_per_m2": 14.3, "asymmetry": 0.62, "Vzz_axis": "along a"}, "Au2": {"isomer_shift_mm_per_s": null, "quadrupole_splitting_mm_per_s": 0.94, "Vzz_1e21_V_per_m2": 8.46, "asymmetry": 0.51, "Vzz_axis": "along a"}}}, "ground_state": {"method": "r²SCAN", "program": "dft", "energy_above_hull_meV_per_atom": 31, "magnetic_order": "none"}, "notes_on_the_results": {"notes": ["The parameters are for atoms at rest. Velocities are for the γ ray of 77.3 keV. The splitting has the sign of eQVzz, for the ground level's tabulated quadrupole moment Q of +547 mb (Stone, IAEA, INDC(NDS)-0833, 2021). A site's number counts its element's sites in the structure's order.", "At Au1 the isomer shift comes out as +6.41 mm/s.", "At Au1, a coarser mesh of k-points changes the quadrupole splitting by 0.11 mm/s.", "At Au2 the isomer shift comes out as +6.57 mm/s.", "At Au2, a coarser mesh of k-points changes the quadrupole splitting by 0.07 mm/s.", "By Löwdin's projections in the DFT code, Au1's d orbitals hold 9.63 electrons, and dxy + dx²−y² − (dxz + dyz)/2 − dz² is +0.01, with z along the axis of Vzz; Au2's d orbitals hold 9.76 electrons, and dxy + dx²−y² − (dxz + dyz)/2 − dz² is +0.01, with z along the axis of Vzz. These counts move charge from anions to cations, so they compare only between sites with like neighbours, and to about 0.03 electron. A positive imbalance makes Vzz more positive, but uneven p orbitals, which aren't counted, often outweigh it.", "The isomer shift is against a source in Pt, from the density at the nucleus by a straight line that is fitted to the measured shifts of 12 sites. It misses those by nearly a fifth of their range, so the shift isn't given as a value."]}, "run_times": {"this_property": ["r²SCAN single point with electric field gradients (11 atoms, 960 k-points): 2.3 min on 4 vCPUs (Intel Xeon).", "r²SCAN single point with electric field gradients on a coarser k-mesh as a check (11 atoms, 400 k-points): 74 s on 4 vCPUs (Intel Xeon).", "r²SCAN single point (11 atoms, 400 k-points): 13 s on 16 vCPUs (AMD EPYC).", "Together these used 18 vCPU-minutes."]}}